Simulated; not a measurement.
{"formula": "NaPrTiO4", "space_group": "P4/nmm", "property": "lattice thermal conductivity", "of": {"temperature_K": 600}, "method": {"name": "the phonons' Boltzmann equation with three-phonon, four-phonon and isotope scattering, and wave-like tunnelling between branches, on forces from r²SCAN", "program": "Our DFT code, phono3py 4.13 and FourPhonon 1.3, with our own scripts for the force constants", "known_error": "In our tests near 300 K, some in PBEsol, crystals that were too anharmonic for this method or had imaginary modes came out at 0.3 to 4 times the measured value."}, "notes": ["The crystal is taken as perfectly ordered, and any mixing of its elements on one kind of site, as in a solid solution, would usually lower the conductivity, and greatly if their masses differ widely.", "An element's sites are numbered in the order in which the structure lists them.", "Wavevectors q are in the reciprocal axes of the conventional cell.", "Our tests of these vibrations against measurement had no crystal with a partly filled 4f shell in the core.", "The remaining notes are on the crystal's structure and ground state.", "Pr is calculated as trivalent, with its 4f electrons held in the core, so their moment and levels are left out. Its PAW file is pslibrary's, regenerated with an added f projector that was set by agreement with VASP.", "Pr's filled 4f level can really lie above the anions' bands, and narrow the gap greatly.", "The gap in r²SCAN is usually too narrow, unless a real 4f level lies inside it."], "caution": "Some of these results are doubtful; see the notes after them.", "values": {"conductivity_W_per_m_K": null}, "structure": {"origin_choice": 2, "cell": {"a": 3.734, "c": 13.087}, "sites": [["Na", "2c", 0.25, 0.25, 0.0826], ["Pr", "2c", 0.25, 0.25, 0.3903], ["Ti", "2c", 0.25, 0.25, 0.7749], ["O", "2c", 0.25, 0.25, 0.5715], ["O", "2c", 0.25, 0.25, 0.9081], ["O", "4f", 0.75, 0.25, 0.262]], "relaxed_in": "r²SCAN", "starting_structure": "a calculated one from the Materials Project"}, "ground_state": {"method": "r²SCAN", "program": "our DFT code", "energy_above_hull_meV_per_atom": 0, "magnetic_order_without_4f_moments": "none"}, "notes_on_the_results": {"notes": ["The conductivity isn't settled, since at 600 K the calculated widths of its phonons are on average 20.9% of their frequencies, counting none as over 100%, and we trust this perturbation theory only up to 8%. Without four-phonon scattering, whose calculated rates are unsure once they are so high, the mean width would be 8.9%. The fitted force constants give no imaginary phonon.", "The solution itself came to 1.87 W/(m K), as a mean over directions. That and the figures below may be far off, and count as no values. In our tests, crystals that were too anharmonic mostly came out at 0.4 to 0.9 times their measured conductivities, but CuI at 4 times. The force constants were fitted to the forces in 72 randomly displaced supercells, with Born charges found by perturbation theory in our DFT code with r²SCAN.", "By direction, the solution came to 2.17 W/(m K) in the plane of a and b, and 1.28 along c.", "The heat capacity is 2.98 MJ/(m³ K). In displacements as large as classical thermal motion's, the cubic forces are 20% of the harmonic ones. The strongest bonds set that figure, which says little of a loosely held atom. Over all the modes, most of which carry little heat, the phonons' widths are on average 20.9% of their frequencies, and would be 8.9% without four-phonon scattering. Four-phonon collisions make 26% of the scattering of those that carry the heat.", "Half of the heat is carried by phonons below 199 cm⁻¹, and nine tenths below 457, in a spectrum that reaches 915. Half is carried by free paths of over 1.4 nm, in modes that hold 2.5% of the heat capacity. Half is carried by phonons that are faster than 3.5 km/s, and half by those that live longer than 0.31 ps. These medians follow whichever modes still carry the heat, so more scattering can raise them.", "By frequency, in steps of 100 cm⁻¹ from zero, the shares of the heat are 43, 7, 8, 23, 10, 2 and 2%, with 5% above 700. By branch, counted from the lowest at each wavevector, the first 6 carry 14, 14, 14, 1, 1 and 1%, and the other 36 together 56%.", "These are the 8 modes with the largest shares of the heat on this mesh of 507 wavevectors, each with its number of equivalent wavevectors, its frequency, speed and lifetime, and their joint share: branch 3 at q = (1/13, 0, 0), ×4, 45 cm⁻¹, 6.1 km/s, 7.5 ps, 7.3%; branch 1 at q = (1/13, 0, 0), ×4, 23 cm⁻¹, 3.5 km/s, 15 ps, 4.7%; branch 2 at q = (1/13, 1/13, 0), ×4, 37 cm⁻¹, 3.5 km/s, 12 ps, 3.4%; branch 1 at q = (1/13, 0, 1/3), ×8, 29 cm⁻¹, 2.7 km/s, 6.2 ps, 2.4%; branch 2 at q = (1/13, 1/13, 1/3), ×8, 46 cm⁻¹, 3.2 km/s, 4.7 ps, 2.3%; branch 3 at q = (0, 0, 1/3), ×2, 44 cm⁻¹, 4.4 km/s, 5.7 ps, 2.0%; branch 2 at q = (1/13, 0, 1/3), ×8, 37 cm⁻¹, 3.1 km/s, 3.4 ps, 1.7%; branch 2 at q = (1/13, 0, 0), ×4, 27 cm⁻¹, 3.7 km/s, 4.1 ps, 1.5%. The modes nearest Γ also stand for the longer waves that the mesh misses, so their shares, and those of the lowest frequencies, depend on the mesh. The four-phonon rates are sampled at random, so the lifetime and share of a mode that is scattered mostly that way can be far off.", "It would be 31% higher without four-phonon scattering, the same with one isotope of each element, and the same by relaxation times, which treat every collision as resisting the flow. Tunnelling between modes gives 39% of it, or 0.73 W/(m K), which is left out of the shares of the heat above. Our own correction for the longest sound waves, which phono3py's mesh samples poorly, gives 7% of the conductivity. In grains of 100 nm, whose walls scatter every phonon, it is 1.76 W/(m K), or 94% as much. That includes 0.73 W/(m K) of tunnelling, which was calculated again with the walls' scattering added to the modes' widths. Of the heat in those grains, tunnelling aside, half is carried below 264 cm⁻¹ and nine tenths below 486, and the lowest three branches carry 36%. With tunnelling, the conductivity within such a grain is 2.03 W/(m K) along a, 2.03 along b and 1.22 along c. Tunnelling isn't calculated again for the mean values without four-phonon scattering and with one isotope of each element, but is held at 0.73 W/(m K).", "By the fitted force constants, the lowest optical mode at Γ is 68 cm⁻¹, moving the atoms mostly perpendicular to c, with 69% of its kinetic energy on Pr, 16% on O (12% on O3) and 14% on Ti; and the lowest mode of the waves that double the cell, at Z, is 31 cm⁻¹, moving the atoms mostly perpendicular to c, with 63% of its kinetic energy on Pr, 22% on O (12% on O3) and 15% on Ti. Under 40 cm⁻¹ the fit can be off by tens of cm⁻¹, and can hide a weak instability. A mode can be low because its atoms are heavy, so these shares needn't show which atom is held most loosely.", "At 600 K its phonons are strongly damped. Heat then also shifts their frequencies, which is left out, and can change the value by a third or more. The widths and the four-phonon share may be too high, and the conductivity too low, since the crystal has stiff bonds, with phonons up to 915 cm⁻¹, and where such bonds swing, as in a molecular ion, this method can overstate four-phonon scattering. The 4f levels of Pr, which scatter phonons and hold heat in a real crystal, are left out.", "A separate calculation of its harmonic spectrum, by frozen waves, found no imaginary mode at its own wavevectors."]}, "run_times": {"this_property": ["Drawing of randomly displaced supercells: 1 s on 4 vCPUs (Intel Xeon).", "Our DFT code, r²SCAN single point, 66 runs: from 19 s (42 atoms, 6 k-points) to 57 s (70 atoms, 4 k-points) on 4 vCPUs, summing to 35 min.", "Our DFT code, r²SCAN single point, 10 runs: from 11 s (56 atoms, 8 k-points) to 25 s (70 atoms, 10 k-points) on 16 vCPUs, summing to 2.5 min.", "Our DFT code, r²SCAN DFPT permittivity and Born charges with their ground state (14 atoms, 50 k-points, 144-point k-mesh for the field's response in a reduced basis, 288-point k-mesh for the sum of the electric susceptibility): 82 s on 16 vCPUs (AMD EPYC).", "phono3py and FourPhonon, phonon Boltzmann transport with three-phonon scattering and randomly sampled four-phonon processes, after a fit of force constants to given forces (14 atoms, 507 three-phonon q-points): 3.1 min on 16 vCPUs (AMD EPYC).", "Together these used 4.2 vCPU-hours."]}}